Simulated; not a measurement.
{"formula": "Ca3(BO3)As", "space_group": "P6_3/mmc", "property": "band gap under pressure", "method": {"name": "r²SCAN, from cells of slightly less and more volume with the shape and atoms relaxed, at 0 K", "program": "dft", "known_error": "In our tests of r²SCAN on nine mostly stiff crystals without moments, the gap's dE/d ln V was on average 1.0 eV from the measured one and its dE/dP 7 meV per GPa, though a soft crystal's error per GPa can be many times that."}, "notes": ["The remaining notes are on the crystal's structure and ground state.", "The gap in r²SCAN is typically 20 to 30% too narrow, by our tests."], "values": {"gap_slope_with_pressure_meV_per_GPa": 74.2, "gap_slope_with_log_volume_eV": -5.05, "least_direct_gap_slope_with_log_volume_eV": -5.05, "hydrostatic_bulk_modulus_GPa": 68.0}, "structure": {"cell": {"a": 5.072, "c": 12.116}, "sites": [["Ca", "2b", 0, 0, 0.25], ["Ca", "4f", "1/3", "2/3", 0.6057], ["B", "2c", "1/3", "2/3", 0.25], ["As", "2a", 0, 0, 0], ["O", "6h", 0.4891, 0.9782, 0.25]], "relaxed_in": "r²SCAN", "starting_structure": "a calculated one, made by putting other elements into a structure from the Materials Project or the Crystallography Open Database and relaxing it with the learned potential PET-OMat"}, "ground_state": {"method": "r²SCAN", "program": "dft", "energy_above_hull_meV_per_atom": 0, "band_gap_eV": 2.85, "magnetic_order": "none"}, "notes_on_the_results": {"notes": ["With 2% less and more volume (steps of 0.02 in ln V), and the shape and atoms relaxed, the pressure changes by +1.41 and −1.31 GPa, which is a bulk modulus of 68.0 GPa. Each 1% of volume changes a by 0.25% and c by 0.50%.", "The r²SCAN gap changes by +101 meV when squeezed and by −101 meV when stretched, so dE/d ln V is −5.05 eV and dE/dP is 74.2 meV per GPa.", "The gap stays direct, so the least direct gap has nearly the same slope."]}, "run_times": {"this_property": ["r²SCAN relaxation in a fixed cell, 5 runs (16 atoms, 192 k-points): from 7 s (1 step) to 12 s (4 steps) on 16 vCPUs, summing to 49 s.", "r²SCAN single point with band energies, 3 runs (16 atoms, 50 k-points, bands at 26 k-points): 13 s each on 4 vCPUs (AMD EPYC), summing to 39 s.", "Together these used 16 vCPU-minutes."]}}